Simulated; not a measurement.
{"formula": "LaMgCo2Ge2", "space_group": "P4mm", "property": "Bader charges", "method": {"name": "r²SCAN, with Bader's analysis of the density", "program": "our DFT code", "known_error": "In our tests on over 100 crystals, our DFT code's and VASP's mean charges of an element differed by 0.01 e in the median, and by about 0.3 e at most, in perchlorates, where our DFT code's match a calculation with all the electrons."}, "notes": ["A Bader charge is not an oxidation state: in a salt it's usually smaller, and in an alloy it also counts how the atoms share the space.", "Our own script averages the atoms' charges, and gives any maximum of the density on a bond between two like atoms of a non-metal or metalloid to those atoms.", "Electrons between the atoms, as in an electride, count as an atom's unless the density has a maximum there.", "The remaining notes are on the crystal's structure and ground state.", "r²SCAN puts the magnetic metals Cr, Fe and Co too low in energy beside many of their compounds, so one that has been made can seem unstable, most of all where that element is among its competing phases.", "r²SCAN can give a metal moments that are too large, or that the real one lacks, and can choose the wrong order."], "structure": {"cell": {"a": 4.171, "c": 6.401}, "sites": [["La", "1a", 0, 0, 0], ["Mg", "1b", 0.5, 0.5, 0.3741], ["Co", "2c", 0.5, 0, 0.651], ["Ge", "1a", 0, 0, 0.4817], ["Ge", "1b", 0.5, 0.5, 0.8409]], "relaxed_in": "r²SCAN", "starting_structure": "a calculated one from the Open Quantum Materials Database"}, "values": {"mean_charges_e": {"La": 1.37, "Mg": 1.46, "Co": -0.42, "Ge": -1.0}, "mean_basin_volumes_Å3": {"La": 23.6, "Mg": 8.5, "Co": 14.6, "Ge": 25.0}}, "ground_state": {"method": "r²SCAN", "program": "our DFT code", "energy_above_hull_meV_per_atom": 100, "magnetic_order": "ferromagnetic"}, "run_times": {"this_property": ["Our DFT code, r²SCAN single point with Bader charges (6 atoms, 800 k-points, spin-polarised): 2.2 min on 4 vCPUs (AMD EPYC)."]}}